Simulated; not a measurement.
{"formula": "YAu", "space_group": "Pm-3m", "property": "relaxed structure and ground state", "method": {"name": "MS2", "program": "VASP 6.6.1", "in_general": "The crystal is relaxed with density functional theory in VASP, a plane-wave PAW code, using MS2, a meta-GGA functional, with spin. DFT starts from a learned potential's guess (PET-MAD or PET-OMat) where that lies near the starting structure, and from the starting structure too where the guess goes far. A few collinear magnetic orders are tried wherever a moment survives, and the relaxation keeps the starting symmetry unless such an order lowers it. All this is at 0 K, for perfectly ordered crystals, without zero-point energy, spin–orbit coupling, a Hubbard U or long-range dispersion forces. VASP gives the energies, forces and stresses, and our own optimiser moves the atoms and the cell, with the stress corrected for the finite cutoff. In our tests, runs on one structure settled in states up to 0.17 eV per atom apart, and volumes were up to 8% too small."}, "structure": {"cell": {"a": 3.57}, "sites": [["Y", "1a", 0, 0, 0], ["Au", "1b", 0.5, 0.5, 0.5]], "relaxed_in": "MS2", "starting_structure": "a measured one from the Crystallography Open Database", "before_relaxation": {"space_group": "Pm-3m", "cell": {"a": 3.559}, "sites": [["Y", "1a", 0, 0, 0], ["Au", "1b", 0.5, 0.5, 0.5]]}}, "values": {"volume_Å3_per_atom": 22.75, "density_g_per_cm3": 10.43, "formation_energy_eV_per_atom": -0.855, "band_gap_eV": 0.0, "magnetic_order": "none"}, "measured": ["Measured at an unlisted temperature: a = 3.559 Å (Chao et al., Journal of Applied Physics, 1963; COD 1510318). The relaxed volume is 0.9% larger."], "notes_on_the_results": {"notes": ["Relaxed YAu: space group Pm-3m, 2 atoms in the primitive cell, 22.75 Å³ per atom, 10.43 g/cm³", "Neighbours: Y has 8 Au at 3.09 Å and 6 Y at 3.57 Å. Au has 8 Y at 3.09 Å and 6 Au at 3.57 Å.", "Formation energy: −0.855 eV per atom, from hcp Y (space group P6_3/mmc, ferromagnetic in MS2, unlike the real metal) and fcc Au (space group Fm-3m).", "Magnetism: no moments. No lower state came from starting with parallel or opposed spins.", "Band gap (MS2): none, so it is a metal. The density of states at the Fermi level, averaged over about 0.1 eV, is 0.52 per eV per atom."]}, "run_times": {"this_calculation": ["VASP, MS2 single point, 6 runs (light settings): from 22 s (2 atoms, 864 k-points) to 3.1 min (4 atoms, 432 k-points, spin-polarised) on 4 vCPUs, summing to 11 min.", "The learned potential PET-OMat, finite-difference Hessian to precondition DFT's relaxation, 2 runs (2 atoms): 8 s each on 4 vCPUs.", "VASP, MS2 relaxation, 2 runs (2 atoms, 3 steps): 86 s (11×11×11 k-mesh) and 2.9 min (2,916 k-points) on 4 vCPUs.", "VASP, MS2 single point with band energies (2 atoms, 11×11×11 k-mesh, bands at 118 k-points): 64 s on 4 vCPUs (Intel Xeon).", "Together these used 66 vCPU-minutes."]}}